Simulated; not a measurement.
{"formula": "Hg3BrF", "space_group": "Imm2", "property": "effective masses", "method": {"name": "r²SCAN+rVV10 without spin–orbit coupling or phonons, as the bare bands' conductivity masses, averaged over each edge's carriers at 300 K", "program": "The DFT code and BoltzTraP2 26.3.1", "known_error": "In our tests against HSE06 with spin–orbit coupling, r²SCAN's mean masses were 8% off for the electrons of 12 semiconductors and 13% off for the holes of nine, which were mostly too light."}, "notes": ["A carrier's mass is the harmonic mean over directions.", "The distance to the next band is the least at one k-point, among the states within 0.1 eV of the edge.", "Coordinates of k are in the reciprocal axes of the conventional cell."], "caution": "The crystal's structure or ground state is in some doubt; see the notes after the results.", "values": {"electron_mass_mₑ": 0.2, "electron_masses_by_direction_mₑ": {"along b": 0.1, "along c": 0.39, "along a": 0.45}, "electron_density_of_states_mass_mₑ": 0.39, "effective_density_of_conduction_states_at_300_K_per_cm3": 6.2e+18, "conduction_bottom_at": "near k = (0, 0, 0.7)", "distance_to_the_next_conduction_band_eV": 1.94, "hole_mass_mₑ": 0.36, "hole_masses_by_direction_mₑ": {"along b": 0.13, "along c": 2.4, "along a": 4.2}, "hole_density_of_states_mass_mₑ": 1.6, "effective_density_of_valence_states_at_300_K_per_cm3": 5e+19, "valence_top_at": "zone-boundary point k = (0, 1, 0)", "distance_to_the_next_valence_band_eV": 1.21}, "structure": {"cell": {"a": 3.991, "b": 8.835, "c": 7.551}, "sites": [["Hg", "2a", 0, 0, 0], ["Hg", "4d", 0, 0.2887, 0.08], ["Br", "2a", 0, 0, 0.439], ["F", "2b", 0, 0.5, 0.2747]], "relaxed_in": "r²SCAN+rVV10", "starting_structure": "a calculated one from the Alexandria database"}, "ground_state": {"method": "r²SCAN+rVV10", "program": "dft", "energy_above_hull_meV_per_atom": 103, "magnetic_order": "none"}, "notes_on_the_results": {"notes": ["The remaining notes are on the crystal's structure and ground state.", "The crystal's relaxation moved far from the starting structure.", "The crystal's strongest bonds, judged by their lengths, formed chains before its relaxation, and now form a three-dimensional network.", "At its size, the gap in r²SCAN+rVV10 is typically 20 to 40% too narrow, by our tests, and can be under half the real one."]}, "run_times": {"this_property": ["r²SCAN+rVV10 single point with band energies, 3 runs (5 atoms, 81 k-points): from 12 s (bands at 1 k-point) to 21 s (bands at 78 k-points) on 4 vCPUs (Intel Xeon), summing to 48 s.", "r²SCAN+rVV10 single point with band energies, 4 runs (5 atoms, 81 k-points): from 4 s (bands at 320 k-points) to 15 s (bands at 236 k-points) on 16 vCPUs, summing to 28 s.", "BoltzTraP2, band interpolation and Boltzmann transport (5 atoms, 2 bands, 650 irreducible k-points): 38 s on 4 vCPUs (Intel Xeon).", "Together these used 13 vCPU-minutes."]}}